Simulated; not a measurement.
{"material": "Sr₀.₅Ca₀.₅Hf₀.₅Sn₀.₅O₃/LaGa₀.₂₅Sc₀.₇₅O₃ on LaGa₀.₂₅Sc₀.₇₅O₃(001)", "family": "junctions of perovskite oxides", "design": {"substrate": "LaGa0.25Sc0.75O3", "face": "001", "first": "Sr0.5Ca0.5Hf0.5Sn0.5O3", "second": "LaGa0.25Sc0.75O3"}, "junction": "Sr₀.₅Ca₀.₅Hf₀.₅Sn₀.₅O₃/LaGa₀.₂₅Sc₀.₇₅O₃ on LaGa₀.₂₅Sc₀.₇₅O₃(001)", "structure": "perovskite", "substrate": "LaGa₀.₂₅Sc₀.₇₅O₃", "face": "(001)", "method": {"program": "dft", "version": "0.2.0 for most permittivities and relaxations of superlattices", "settings": "PAW at 520 eV. Each layer is relaxed in r²SCAN as a strained bulk crystal. Its band edges are those of a dielectric-dependent hybrid, which is PBE0 with its share of exact exchange set once to the inverse of the layer's electronic permittivity in r²SCAN. r²SCAN adds the shifts from a finer k-mesh and from spin–orbit coupling. The potentials at the atoms of an r²SCAN superlattice line up the two layers, whose middles are held while the interfaces relax, and the barriers are the mean of its two interfaces'."}, "check_against_measurements": {"summary": "The barrier for holes was compared with five measured junctions (Schafranek et al., 2011; Treske et al., 2015; Baniecki et al., 2017; Kim et al., 2019; Hoffmann et al., 2026), which are too few for a verdict. Two of the five are photoemission values that their authors think 0.3 and 0.4 eV too small, and two more junctions were left out since laboratories disagree. Its mean error was 0.58 eV in a value, more than the measured values' mean size of 0.34 eV, and 0.43 eV in a change between two junctions, which beats predicting no change (0.73 eV) only through one of the five. Two barriers calculated as 1.1 eV were measured as 0.16 and 0.30 eV, and one calculated as −0.54 eV as 0.15 eV. HSE06, which hadn't been chosen beforehand, did better on the same five, with 0.37 eV in a value and 0.16 eV in a change. The barrier for electrons did worse than predicting no change, with a mean error of 1.2 eV on six junctions, whose values were derived from valence offsets and gaps, or from tunnelling fits that their authors call underestimates (Kim et al., 2017 and 2019; Cho et al., 2021). Alloys and the gaps are unchecked.", "properties": {"barrier for holes": {"bar": "missed, with too few cases, an error in a change of 0.43 eV, against a bar of 0.35 and 0.73 for predicting no change, and an error in a value of 0.58 eV, against a bar of 0.17", "least_change_taken_as_resolved": "0.75 eV"}}, "failed": {"barrier for electrons": "an error in a change of 0.83 eV, against a bar of 0.13 and 0.27 for predicting no change"}}, "warnings": "An alloy is one small ordered cell, the interfaces are undoped, and the atoms don't vibrate. Whether a layer could be grown, or would relax its strain, separate or take another structure, is untested. Each bulk layer keeps a centre of inversion, so a ferroelectric is calculated unpolarised. The superlattice's free planes can polarise. In five junctions with a titanate, barring their moves in the plane changed the r²SCAN line-up by up to 0.05 eV. Relaxed in the DFT code's r²SCAN, eleven alloys' lattice constants lay from 0.1% below to 0.8% above the interpolated ones, so an alloy's strains can be out by that much. Two B cations in equal amounts are in rock-salt order, whose gap may be far from a random alloy's. The layers share an AO plane at one interface and a BO₂ plane at the other, and the barriers are the mean of the two. Those planes leave no charge even where the cations' valences differ, so any electron gas is left out.", "definitions": "The barrier for electrons is the second layer's conduction edge less the first's, and that for holes is the first's valence edge less the second's. Of the four methods, the last is the result, and the only one that the check against measurements speaks of. The substrate only sets the lattice in the plane. Strain is positive under tension, against a lattice that in an alloy is interpolated linearly between calculated ones.", "barriers_from_the_first_layer_into_the_second_eV": {"r²SCAN": {"electrons": -0.017, "holes": -0.391}, "HSE06": {"electrons": 0.422, "holes": -0.449}, "dielectric-dependent hybrid": {"electrons": 0.276, "holes": -0.685}, "that hybrid with spin–orbit coupling": {"electrons": 0.281, "holes": -0.695}}, "calculated_alignment": "staggered (type II)", "layers": [{"material": "Sr₀.₅Ca₀.₅Hf₀.₅Sn₀.₅O₃", "is_an_ordered_model_of_an_alloy": true, "strains_along_the_cell_vectors_in_the_plane_percent": [-0.12, -0.12], "principal_strains_in_the_plane_percent": [-0.12, -0.12], "strain_along_the_growth_percent": 0.28, "mean_bonds_A": {"Hf–O": 2.076, "Sn–O": 2.063}, "mean_B_O_B_angles_degrees": {"in the plane": 152.6, "across the plane": 152.8}, "electronic_permittivity_r2scan": 3.94, "share_of_exact_exchange": 0.254, "orbitals_of_the_edges_r2scan": {"valence": {"O 2p": 0.986}, "conduction": {"O 2s": 0.282, "O 2p": 0.12, "Hf 5s": 0.006, "Hf 6s": 0.1, "Hf 5d": 0.015, "Sn 5s": 0.21, "Sr 4s": 0.007, "Sr 5s": 0.125, "Ca 4s": 0.129}}, "gap_eV": {"r²SCAN": 5.036, "HSE06": 6.018, "dielectric-dependent hybrid": 6.8, "that hybrid with spin–orbit coupling": 6.803}, "structure_before_relaxing_A": {"symbols": ["O", "O", "O", "O", "O", "O", "O", "O", "O", "O", "O", "O", "Hf", "Sn", "Sn", "Hf", "Sr", "Ca", "Sr", "Ca"], "cell": [[5.677, 0.0, 0.0], [0.0, 5.677, 0.0], [0.0, 0.0, 8.044946]], "positions": [[1.277325, 1.561175, -0.201108], [4.115825, 1.277325, 0.201108], [1.561175, 4.399675, -0.201108], [4.399675, 4.115825, 0.201108], [0.283872, 0.0, 2.011237], [2.554628, 2.8385, 2.011237], [1.277325, 1.561175, 4.223581], [4.115825, 1.277325, 3.821365], [1.561175, 4.399675, 4.223581], [4.399675, 4.115825, 3.821365], [-0.283872, 0.0, 6.03371], [3.122372, 2.8385, 6.03371], [0.0, 0.0, 0.0], [2.8385, 2.8385, 0.0], [0.0, 0.0, 4.022473], [2.8385, 2.8385, 4.022473], [2.8385, 0.0, 2.011237], [0.0, 2.8385, 2.011237], [2.8385, 0.0, 6.03371], [0.0, 2.8385, 6.03371]]}, "structure_after_relaxing_A": {"symbols": ["O", "O", "O", "O", "O", "O", "O", "O", "O", "O", "O", "O", "Hf", "Sn", "Sn", "Hf", "Sr", "Ca", "Sr", "Ca"], "cell": [[5.677, 0.0, 0.0], [0.0, 5.677, 0.0], [-0.004636, -0.000839, 8.061178]], "positions": [[1.15958, 1.681571, 7.648208], [4.007081, 1.181799, 0.256526], [1.665283, 4.494362, 7.804651], [4.512784, 3.99459, 0.41297], [0.398675, 0.245693, 2.021583], [2.330937, 2.858608, 2.008945], [1.150816, 1.675213, 4.435067], [4.019648, 1.175454, 3.764028], [1.652716, 4.500707, 4.29715], [4.521548, 4.000948, 3.626111], [5.273689, -0.246532, 6.039594], [3.341427, 2.817553, 6.052232], [0.0, -0.0, -0.0], [2.8385, 2.8385, 0.0], [-0.002318, -0.000419, 4.030589], [2.836182, 2.838081, 4.030589], [2.872824, -0.186745, 2.010438], [-0.030102, 2.632461, 2.023366], [2.79954, 0.185906, 6.050739], [0.025466, 3.043701, 6.037812]]}}, {"material": "LaGa₀.₂₅Sc₀.₇₅O₃", "is_an_ordered_model_of_an_alloy": true, "strains_along_the_cell_vectors_in_the_plane_percent": [0.0, 0.0], "principal_strains_in_the_plane_percent": [0.0, 0.0], "strain_along_the_growth_percent": 0.02, "mean_bonds_A": {"Ga–O": 2.016, "Sc–O": 2.092}, "mean_B_O_B_angles_degrees": {"in the plane": 151.5, "across the plane": 150.3}, "electronic_permittivity_r2scan": 4.64, "share_of_exact_exchange": 0.216, "orbitals_of_the_edges_r2scan": {"valence": {"O 2p": 0.97, "La 5p": 0.009, "La 5d": 0.012}, "conduction": {"O 2p": 0.033, "Sc 3d": 0.555, "La 5d": 0.111, "La 4f": 0.298}}, "gap_eV": {"r²SCAN": 4.628, "HSE06": 5.992, "dielectric-dependent hybrid": 6.391, "that hybrid with spin–orbit coupling": 6.39}, "structure_before_relaxing_A": {"symbols": ["O", "O", "O", "O", "O", "O", "O", "O", "O", "O", "O", "O", "Ga", "Sc", "Sc", "Sc", "La", "La", "La", "La"], "cell": [[5.677, 0.0, 0.0], [0.0, 5.677, 0.0], [0.0, 0.0, 8.028]], "positions": [[1.277325, 1.561175, -0.200712], [4.115825, 1.277325, 0.200712], [1.561175, 4.399675, -0.200712], [4.399675, 4.115825, 0.200712], [0.283833, 0.0, 2.007], [2.554667, 2.8385, 2.007], [1.277325, 1.561175, 4.214712], [4.115825, 1.277325, 3.813288], [1.561175, 4.399675, 4.214712], [4.399675, 4.115825, 3.813288], [-0.283833, 0.0, 6.021], [3.122333, 2.8385, 6.021], [0.0, 0.0, 0.0], [2.8385, 2.8385, 0.0], [0.0, 0.0, 4.014], [2.8385, 2.8385, 4.014], [2.8385, 0.0, 2.007], [0.0, 2.8385, 2.007], [2.8385, 0.0, 6.021], [0.0, 2.8385, 6.021]]}, "structure_after_relaxing_A": {"symbols": ["O", "O", "O", "O", "O", "O", "O", "O", "O", "O", "O", "O", "Ga", "Sc", "Sc", "Sc", "La", "La", "La", "La"], "cell": [[5.677, 0.0, 0.0], [0.0, 5.677, 0.0], [0.017156, -0.01549, 8.02929]], "positions": [[1.203455, 1.575474, 7.65895], [4.102308, 1.188524, 0.379659], [1.591848, 4.472986, 7.64963], [4.490702, 4.086036, 0.37034], [0.514294, 0.128542, 1.950138], [2.325962, 2.982395, 1.999599], [1.155444, 1.685163, 4.40455], [3.99611, 1.134347, 3.611837], [1.698046, 4.527163, 4.417453], [4.538712, 3.976347, 3.62474], [5.179862, -0.144032, 6.079152], [3.368194, 2.679115, 6.029691], [-0.0, 0.0, 0.0], [2.8385, 2.8385, 0.0], [0.008578, -0.007745, 4.014645], [2.847078, 2.830755, 4.014645], [2.896204, -0.204076, 1.977484], [-0.037069, 2.614824, 1.971195], [2.797953, 0.188586, 6.051806], [0.054225, 3.046686, 6.058095]]}}], "superlattice": {"thicknesses_A": {"LaGa₀.₂₅Sc₀.₇₅O₃": 22.1, "Sr₀.₅Ca₀.₅Hf₀.₅Sn₀.₅O₃": 26.2}, "atoms_held": [1, 3, 6, 8, 11, 14, 17, 20, 23, 26, 29, 31, 34, 36, 39, 42, 45, 48, 51, 53, 56, 59, 63, 66, 70, 73, 76, 79, 82, 85, 89, 92, 95, 98, 102, 105, 108, 111, 115, 118], "structure_before_relaxing_A": {"symbols": ["O", "O", "O", "O", "O", "O", "O", "O", "O", "O", "O", "O", "O", "O", "O", "O", "O", "O", "O", "O", "O", "O", "O", "O", "O", "O", "O", "O", "O", "O", "O", "O", "O", "Ga", "Ga", "Ga", "Sc", "Sc", "Sc", "Sc", "Sc", "Sc", "Sc", "Sc", "La", "La", "La", "La", "La", "La", "La", "La", "La", "La", "La", "O", "O", "O", "O", "O", "O", "O", "O", "O", "O", "O", "O", "O", "O", "O", "O", "O", "O", "O", "O", "O", "O", "O", "O", "O", "O", "O", "O", "O", "O", "O", "O", "O", "O", "O", "O", "O", "O", "O", "Hf", "Hf", "Hf", "Sn", "Sn", "Sn", "Sn", "Sn", "Sn", "Sn", "Hf", "Hf", "Hf", "Sr", "Sr", "Sr", "Ca", "Ca", "Ca", "Sr", "Sr", "Sr", "Sr", "Ca", "Ca", "Ca"], "cell": [[5.677, 0.0, 0.0], [0.0, 5.677, 0.0], [0.032112, -0.045324, 48.279376]], "positions": [[1.218411, 1.54564, 47.909036], [1.203455, 1.575474, 7.65895], [1.220611, 1.559984, 15.68824], [4.119464, 1.173034, 8.408949], [4.13662, 1.157544, 16.438239], [1.606804, 4.443152, 47.899716], [1.591848, 4.472986, 7.64963], [1.609004, 4.457496, 15.67892], [4.507858, 4.070546, 8.39963], [4.525014, 4.055056, 16.42892], [0.514294, 0.128542, 1.950138], [0.53145, 0.113052, 9.979428], [0.548606, 0.097562, 18.008718], [2.325962, 2.982395, 1.999599], [2.343118, 2.966905, 10.028889], [2.360274, 2.951415, 18.058179], [1.155444, 1.685163, 4.40455], [1.1726, 1.669673, 12.43384], [1.189756, 1.654183, 20.46313], [3.99611, 1.134347, 3.611837], [4.013266, 1.118857, 11.641127], [4.030422, 1.103367, 19.670417], [1.698046, 4.527163, 4.417453], [1.715202, 4.511673, 12.446743], [1.732358, 4.496183, 20.476033], [4.538712, 3.976347, 3.62474], [4.555868, 3.960857, 11.65403], [4.573024, 3.945367, 19.68332], [5.179862, 5.532968, 6.079152], [5.197018, 5.517478, 14.108442], [3.368194, 2.679115, 6.029691], [3.38535, 2.663625, 14.058981], [3.402506, 2.648135, 22.088271], [-0.0, -0.0, 0.0], [0.017156, 5.66151, 8.02929], [0.034312, 5.64602, 16.05858], [2.855656, 2.82301, 8.02929], [2.872812, 2.80752, 16.05858], [0.008578, 5.669255, 4.014645], [0.025734, 5.653765, 12.043935], [0.04289, 5.638275, 20.073225], [2.847078, 2.830755, 4.014645], [2.864234, 2.815265, 12.043935], [2.88139, 2.799775, 20.073225], [2.896204, 5.472924, 1.977484], [2.91336, 5.457434, 10.006774], [2.930516, 5.441944, 18.036064], [5.639931, 2.614824, 1.971195], [5.657087, 2.599334, 10.000485], [5.674243, 2.583844, 18.029775], [2.797953, 0.188586, 6.051806], [2.815109, 0.173096, 14.081096], [0.054225, 3.046686, 6.058095], [0.071381, 3.031196, 14.087385], [0.088537, 3.015706, 22.116675], [1.210236, 1.639603, 23.682872], [1.2056, 1.638764, 31.74405], [1.200964, 1.637925, 39.805228], [4.053101, 1.138992, 24.352368], [4.048465, 1.138153, 32.413546], [4.043829, 1.137314, 40.474724], [4.007081, 1.181799, 0.256526], [1.715939, 4.452394, 23.839315], [1.711303, 4.451555, 31.900493], [1.706667, 4.450716, 39.961671], [4.558804, 3.951783, 24.508812], [4.554168, 3.950944, 32.56999], [4.549532, 3.950105, 40.631168], [4.512784, 3.99459, 0.41297], [0.444695, 0.202886, 26.117425], [0.440059, 0.202047, 34.178603], [0.435423, 0.201208, 42.239781], [2.376957, 2.815801, 26.104787], [2.372321, 2.814962, 34.165965], [2.367685, 2.814123, 42.227143], [1.196836, 1.632406, 28.530909], [1.1922, 1.631567, 36.592087], [1.187564, 1.630728, 44.653265], [4.065668, 1.132647, 27.85987], [4.061032, 1.131808, 35.921048], [4.056396, 1.130969, 43.982226], [1.698736, 4.4579, 28.392992], [1.6941, 4.457061, 36.45417], [1.689464, 4.456222, 44.515348], [4.567568, 3.958141, 27.721953], [4.562932, 3.957302, 35.783131], [4.558296, 3.956463, 43.844309], [5.324345, 5.3885, 22.074258], [5.319709, 5.387661, 30.135436], [5.315073, 5.386822, 38.196614], [5.310437, 5.385983, 46.257792], [3.387447, 2.774746, 30.148074], [3.382811, 2.773907, 38.209252], [3.378175, 2.773068, 46.27043], [0.04602, 5.634193, 24.095842], [0.041384, 5.633354, 32.15702], [0.036748, 5.632515, 40.218198], [2.88452, 2.795693, 24.095842], [2.879884, 2.794854, 32.15702], [2.875248, 2.794015, 40.218198], [2.8385, 2.8385, 0.0], [0.043702, 5.633774, 28.126431], [0.039066, 5.632935, 36.187609], [0.03443, 5.632096, 44.248787], [2.882202, 2.795274, 28.126431], [2.877566, 2.794435, 36.187609], [2.87293, 2.793596, 44.248787], [2.918844, 5.447448, 26.10628], [2.914208, 5.446609, 34.167458], [2.909572, 5.44577, 42.228636], [5.692918, 2.589654, 26.119208], [5.688282, 2.588815, 34.180386], [5.683646, 2.587976, 42.241564], [2.850196, 0.143938, 22.085403], [2.84556, 0.143099, 30.146581], [2.840924, 0.14226, 38.207759], [2.836288, 0.141421, 46.268937], [0.071486, 3.000894, 30.133654], [0.06685, 3.000055, 38.194832], [0.062214, 2.999216, 46.25601]]}, "structure_after_relaxing_A": {"symbols": ["O", "O", "O", "O", "O", "O", "O", "O", "O", "O", "O", "O", "O", "O", "O", "O", "O", "O", "O", "O", "O", "O", "O", "O", "O", "O", "O", "O", "O", "O", "O", "O", "O", "Ga", "Ga", "Ga", "Sc", "Sc", "Sc", "Sc", "Sc", "Sc", "Sc", "Sc", "La", "La", "La", "La", "La", "La", "La", "La", "La", "La", "La", "O", "O", "O", "O", "O", "O", "O", "O", "O", "O", "O", "O", "O", "O", "O", "O", "O", "O", "O", "O", "O", "O", "O", "O", "O", "O", "O", "O", "O", "O", "O", "O", "O", "O", "O", "O", "O", "O", "O", "Hf", "Hf", "Hf", "Sn", "Sn", "Sn", "Sn", "Sn", "Sn", "Sn", "Hf", "Hf", "Hf", "Sr", "Sr", "Sr", "Ca", "Ca", "Ca", "Sr", "Sr", "Sr", "Sr", "Ca", "Ca", "Ca"], "cell": [[5.677, 0.0, 0.0], [0.0, 5.677, 0.0], [0.032112, -0.045324, 48.279376]], "positions": [[1.167397, 1.616884, 47.911817], [1.203455, 1.575474, 7.65895], [1.217315, 1.560654, 15.676695], [4.119464, 1.173034, 8.408949], [4.130503, 1.151669, 16.426573], [1.614701, 4.429088, 48.008562], [1.591848, 4.472986, 7.64963], [1.608808, 4.456202, 15.67184], [4.507858, 4.070546, 8.39963], [4.523142, 4.052826, 16.42003], [0.460536, 0.144856, 1.914558], [0.53145, 0.113052, 9.979428], [0.540381, 0.092736, 17.980762], [2.360181, 2.916536, 1.962372], [2.343118, 2.966905, 10.028889], [2.370189, 2.932972, 18.041932], [1.150618, 1.686918, 4.387881], [1.1726, 1.669673, 12.43384], [1.163061, 1.656168, 20.392156], [3.979776, 1.122588, 3.620412], [4.013266, 1.118857, 11.641127], [4.039822, 1.118923, 19.655883], [1.705429, 4.533071, 4.363817], [1.715202, 4.511673, 12.446743], [1.660536, 4.427854, 20.389739], [4.541937, 3.965199, 3.616833], [4.555868, 3.960857, 11.65403], [4.547387, 3.945844, 19.678259], [5.18257, 5.528168, 6.067984], [5.197018, 5.517478, 14.108442], [3.360397, 2.683033, 6.019541], [3.38535, 2.663625, 14.058981], [3.385772, 2.728085, 22.126556], [0.023082, 0.003361, -0.067191], [0.017156, 5.66151, 8.02929], [0.029593, 5.645957, 16.047919], [2.855656, 2.82301, 8.02929], [2.873445, 2.805013, 16.053184], [-0.003755, 5.671455, 3.99431], [0.025734, 5.653765, 12.043935], [0.045672, 5.627623, 20.025515], [2.853542, 2.825676, 4.00912], [2.864234, 2.815265, 12.043935], [2.865453, 2.795898, 20.054363], [2.869223, 5.485035, 1.96576], [2.91336, 5.457434, 10.006774], [2.923245, 5.441525, 18.030606], [5.625588, 2.624561, 1.926304], [5.657087, 2.599334, 10.000485], [5.675398, 2.586332, 18.020081], [2.794152, 0.184176, 6.039389], [2.815109, 0.173096, 14.081096], [0.052612, 3.043081, 6.049874], [0.071381, 3.031196, 14.087385], [0.099769, 3.007697, 21.983399], [1.239372, 1.622375, 23.716979], [1.2056, 1.638764, 31.74405], [1.202597, 1.638069, 39.809874], [4.090537, 1.17261, 24.441448], [4.048465, 1.138153, 32.413546], [4.040513, 1.137847, 40.479186], [4.064844, 1.221773, 0.359446], [1.693449, 4.42681, 23.792402], [1.711303, 4.451555, 31.900493], [1.706995, 4.45332, 39.96624], [4.564506, 3.956579, 24.53538], [4.554168, 3.950944, 32.56999], [4.549288, 3.950487, 40.643173], [4.41769, 4.111623, 0.398168], [0.471128, 0.191456, 26.14568], [0.440059, 0.202047, 34.178603], [0.428286, 0.20087, 42.262983], [2.359464, 2.845618, 26.120251], [2.372321, 2.814962, 34.165965], [2.367532, 2.823329, 42.236609], [1.196439, 1.635981, 28.541607], [1.1922, 1.631567, 36.592087], [1.179927, 1.656221, 44.667193], [4.073048, 1.144534, 27.856709], [4.061032, 1.131808, 35.921048], [4.054528, 1.144046, 43.985116], [1.696677, 4.456919, 28.423326], [1.6941, 4.457061, 36.45417], [1.688889, 4.466938, 44.545127], [4.560109, 3.966184, 27.733613], [4.562932, 3.957302, 35.783131], [4.553217, 3.975986, 43.886524], [5.2948, 5.466657, 22.121732], [5.312131, 5.389926, 30.140253], [5.315073, 5.386822, 38.196614], [5.294688, 5.412232, 46.321978], [3.393143, 2.770826, 30.153376], [3.382811, 2.773907, 38.209252], [3.388825, 2.745935, 46.272657], [0.038488, 5.639881, 24.123011], [0.041384, 5.633354, 32.15702], [0.037412, 5.635593, 40.235614], [2.897869, 2.796578, 24.127207], [2.879884, 2.794854, 32.15702], [2.874984, 2.796853, 40.223028], [2.808568, 2.840754, -0.062046], [0.045422, 5.633621, 28.14125], [0.039066, 5.632935, 36.187609], [0.031406, 5.653466, 44.301785], [2.878761, 2.800181, 28.142112], [2.877566, 2.794435, 36.187609], [2.866832, 2.796993, 44.24982], [2.920213, 5.448463, 26.129492], [2.914208, 5.446609, 34.167458], [2.908879, 5.452728, 42.244347], [5.67998, 2.57474, 26.162409], [5.688282, 2.588815, 34.180386], [5.678463, 2.594973, 42.27599], [2.839086, 0.151552, 22.002174], [2.847427, 0.147618, 30.15963], [2.840924, 0.14226, 38.207759], [2.83684, 0.122525, 46.313475], [0.073146, 3.00444, 30.149016], [0.06685, 3.000055, 38.194832], [0.071621, 3.05676, 46.29277]]}}, "run_times": ["r²SCAN relaxation of a strained layer in the DFT code, 4 runs (20 atoms): 52 to 76 s each on 16 vCPUs (AMD EPYC, Intel Xeon).", "r²SCAN bands and permittivity of a strained layer in the DFT code, 2 runs (20 atoms): 91 to 166 s each on 16 vCPUs (AMD EPYC, Intel Xeon).", "r²SCAN, HSE06, dielectric-dependent hybrid and spin–orbit levels of a strained layer in the DFT code, 2 runs (20 atoms): 150 to 189 s each on 16 vCPUs (AMD EPYC).", "r²SCAN relaxation of the superlattice (120 atoms): 205 s on 16 vCPUs (AMD EPYC)."]}